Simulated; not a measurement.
{"series": "A vacancy on As's site in AlAs, at each charge, as a scatterer of heat", "what_changes": "the charge", "about": "These values are gathered from the members' own records, and the series may have further members that aren't given here. A pair of members is compared in the methods that have both. The methods disagree on it if two put it in opposite orders, each by more than any stated margin, and it's otherwise too close to tell if one is within that margin. Signs are counted likewise. A percentage is null where the mean size is within the margin. Agreement between methods doesn't show that they're right.", "quantities": [{"quantity": "the thermal resistivity that 1e20 defects per cm³ add at 300 K, in m K/kW", "methods_and_checks": ["Each value is from VASP's force constants in that method, our T-matrix for one defect, and phono3py's Boltzmann equation, with our own sum over the three lowest branches. HSE06 and PBEsol take part of their force constants from r²SCAN, so the three aren't independent. Scattering by free carriers is left out, and for dopants that give them the measured added resistivity is typically four times r²SCAN's. For other impurities r²SCAN's is typically off by a factor of 1.6, either way. Both missed our pass mark of 1.5. Defects nearly always lower the conductivity, so the tally of signs says little here."], "members": [{"member": "a charge of +3", "r²SCAN": 35.9, "HSE06": 36.3, "PBEsol": 40.2}, {"member": "a charge of +1", "note": "It's rough in every method, for a reason that its own record gives.", "r²SCAN": 38.5, "HSE06": 40.9, "PBEsol": 47.6}], "agreement": {"all methods": {"on_each_member's_sign": {"agree": 2, "disagree": 0}, "on_each_pair's_order": {"agree": 1, "disagree": 0}}, "HSE06 against r²SCAN": {"on_each_member's_sign": {"agree": 2, "disagree": 0}, "on_each_pair's_order": {"agree": 1, "disagree": 0}, "mean_difference": 1.4, "mean_absolute_difference_as_percent_of_the_mean_size": 3.8, "mean_absolute_difference_in_changes_between_members_as_percent_of_their_mean_size": 76.9}, "PBEsol against r²SCAN": {"on_each_member's_sign": {"agree": 2, "disagree": 0}, "on_each_pair's_order": {"agree": 1, "disagree": 0}, "mean_difference": 6.7, "mean_absolute_difference_as_percent_of_the_mean_size": 18.0, "mean_absolute_difference_in_changes_between_members_as_percent_of_their_mean_size": 184.6}}}, {"quantity": "the fall in the conductivity, as a mean over directions, at 300 K with 1e20 defects per cm³, in per cent", "methods_and_checks": ["Each value is from VASP's force constants in that method, our T-matrix for one defect, and phono3py's Boltzmann equation, with our own sum over the three lowest branches. HSE06 and PBEsol take part of their force constants from r²SCAN, so the three aren't independent. Scattering by free carriers is left out, and for dopants that give them the measured added resistivity is typically four times r²SCAN's. For other impurities r²SCAN's is typically off by a factor of 1.6, either way. Both missed our pass mark of 1.5. Defects nearly always lower the conductivity, so the tally of signs says little here."], "members": [{"member": "a charge of +3", "r²SCAN": 78.2, "HSE06": 78.3, "PBEsol": 73.9}, {"member": "a charge of +1", "note": "It's rough in every method, for a reason that its own record gives.", "r²SCAN": 79.4, "HSE06": 80.3, "PBEsol": 77.1}], "agreement": {"margin": 1.0, "all methods": {"on_each_member's_sign": {"agree": 2, "disagree": 0}, "on_each_pair's_order": {"agree": 1, "disagree": 0}}, "HSE06 against r²SCAN": {"on_each_member's_sign": {"agree": 2, "disagree": 0}, "on_each_pair's_order": {"agree": 1, "disagree": 0}, "mean_difference": 0.5, "mean_absolute_difference_as_percent_of_the_mean_size": 0.6, "mean_absolute_difference_in_changes_between_members_as_percent_of_their_mean_size": 66.7}, "PBEsol against r²SCAN": {"on_each_member's_sign": {"agree": 2, "disagree": 0}, "on_each_pair's_order": {"agree": 1, "disagree": 0}, "mean_difference": -3.3, "mean_absolute_difference_as_percent_of_the_mean_size": 4.2, "mean_absolute_difference_in_changes_between_members_as_percent_of_their_mean_size": 166.7}}}]}